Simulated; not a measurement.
{"step": "Zr(CH3O)(MeCp)2(CH2)* → Zr(CH3O)(MeCp)2* + CH2*", "abbreviations": {"MeCp": "methylcyclopentadienyl, C6H7"}, "face": "ZrSi₂(021)", "about": "Part of a network of reactions for the thermal atomic layer deposition of ZrSi2 on itself. The slab was cut from the crystal at rev-vdW-DF2's lattice (a = 3.698, b = 14.789, c = 3.674 Å), and is 8.9 Å thick, with its lowest 56% of atoms held and Si outermost. In rev-vdW-DF2 it had the lowest surface energy, by only 2.8%, of 36 endings of 9 low-index faces that aren't polar, each in its smallest cell, at chemical potentials midway between those of the film's equilibria with its two neighbouring solids. In rev-vdW-DF2's tests of this slab with Cl, CO and an adatom, a finer k-mesh than the energies' moved an energy of adsorption by up to 0.02 eV (1.3%), a wider cell (where the site was the same) by 0.03 eV (2.3%), and more held layers by 0.10 eV (7.1%), where the percentages are of those energies' mean size. By rev-vdW-DF2's static energies this ending would take up more Si even at the film's Si-poor limit, so a lone fragment here binds to a face that would probably be partly covered.", "method": "Plane-wave PAW DFT in our DFT code. rev-vdW-DF2 made the structures and vibrations, from starts that learned potentials proposed, and r²SCAN+rVV10, optB88-vdW and RPBE are single points on those structures. optB88-vdW is close kin to rev-vdW-DF2, so their agreement shows little, and RPBE has no dispersion, so it binds large fragments too weakly. A star marks what is adsorbed. Each fragment is alone in its cell on a clean face, where a film that grows is crowded and rough. Energies are electronic, with no zero-point energy unless they say so. The slab is Zr30Si60, with its lowest 50 atoms held, in a cell of 1.53 nm² by 30 Å, with a dipole correction. Its k-mesh is 2×2 shifted for structures and 2×2 shifted for energies, which are extrapolated from a Gaussian smearing of 0.2 eV. Each energy had a search for lower electronic states. rev-vdW-DF2's also tested for a magnet, and the other methods have spin only where it found one. Wavenumbers are with the slab held still, so by the reduced mass the stretch of a bond to one of its atoms is too low, by up to about half where that atom is much the lighter. Reactants and products are each at their lowest found, and apart, from runs that aren't among those timed here. Atoms count as bonded within 1.22 times the sum of their covalent radii plus 0.1 Å, and hollows of different stacking aren't told apart.", "search": "The learned potential PET-MAD began 18 scans and 40 guesses with the bonds half made, and refined the lowest, which it also tried at 24 other places. Another learned potential climbed from 32 copies of the lowest tops. DFT tried 3 of the lowest paths, and a lower one may exist. Moves between sites and conformers are taken to be faster than the step. One calculator jumped between all these structures, which is the likely cause of any warning on its trajectory's energy.", "known_errors": ["Against 15 barriers of small molecules on Ru, Rh, Ir and NiAl, derived from measurements (three are those of functionals that match molecular beams, one of them RPBE), the mean absolute error was 0.41 eV (46% of the mean size) in rev-vdW-DF2, 0.50 (55%) in r²SCAN+rVV10, 0.35 (39%) in optB88-vdW and 0.16 (18%) in RPBE. On average rev-vdW-DF2 put the 7 from the gas 0.56 eV (77%) too low, the 5 splittings on the surface 0.29 eV (31%) too low and the 3 recombinations 0.28 eV (22%) too high. In rev-vdW-DF2, 29 differences between them of over 0.2 eV (0.87 on average) were 58% off, and 86% had the right sign. So rev-vdW-DF2 missed our pass mark (0.2 eV and 25%, with differences under 50% off and 85% right in sign). RPBE met it. Trends between faces are barely tested. No measured case had a halogen, a precursor or a large ligand, or was on Mo or a silicide.", "In all 26 whole reactions that were checked against tabulated enthalpies (of metal halides, carbonyls and RuO₄), all four methods put the way from the gaseous precursor to the film too far uphill, by a mean 1.6 to 1.9 eV a molecule (47% to 57% of the mean size). Their spread doesn't show this error, and how it's shared among the steps is unknown.", "A random 162 steps were searched again on PET-MAD alone, about three times as hard and from another seed. In rev-vdW-DF2 its top was over 0.1 eV lower (about 14% of a typical barrier) in 24, and that much higher in 11. Only 10 of the lower ones were converged saddles that lead to the products, and those were at most 0.5 eV lower.", "As a test of the program alone, VASP made r²SCAN+rVV10 single points on the same structures for 1099 steps of smaller fragments without spin. Its barriers differed from our DFT code's by a mean 0.004 eV (0.6% of their mean size), and by at most 0.03."], "outcome": "The top is a saddle that was converged on DFT's forces, with a negative curvature along its mode. DFT relaxations from its two sides gave the structures before and after it. Those could stop at 0.05 eV/Å, so either may be a shelf and no true minimum.", "top_above_the_reactants_eV": {"rev-vdW-DF2": 0.68, "r²SCAN+rVV10": 0.71, "optB88-vdW": 0.7, "RPBE": 0.92, "range": "0.24 eV, 32% of their mean size (0.03 eV without RPBE)"}, "reaction_energy_eV": {"rev-vdW-DF2": -0.02, "r²SCAN+rVV10": -0.04, "optB88-vdW": 0.06, "RPBE": 0.36, "range": "0.40 eV, 333% of their mean size (0.10 eV without RPBE)", "signs": "differ"}, "rates": {"about": "By transition-state theory, at kT/h over the highest in free energy of the top and the two sides, with no tunnelling, diffusion or count of equivalent paths. Where two fragments meet, a constant is per site, and is to be multiplied by both coverages. The adsorbate's atoms vibrate harmonically on a rigid slab, with imaginary modes and those under 50 cm⁻¹ raised to that, which understates the entropy of what is loosely bound.", "°C": [200, 300, 400], "forward": {"rev-vdW-DF2_zero_point_change_to_the_top_eV": -0.03, "rev-vdW-DF2_prefactor_over_the_top_at_300_°C_per_s": "2.3e+12", "log10_rate_constant_per_s": {"rev-vdW-DF2": [5.4, 6.6, 7.5], "r²SCAN+rVV10": [5.0, 6.3, 7.2], "optB88-vdW": [5.2, 6.5, 7.4], "RPBE": [2.8, 4.5, 5.7], "range": [2.6, 2.1, 1.8], "range_without_RPBE": [0.4, 0.3, 0.3]}}, "backward": {"rev-vdW-DF2_zero_point_change_to_the_top_eV": -0.04, "rev-vdW-DF2_prefactor_over_the_top_at_300_°C_per_s": "1.6e+13", "log10_rate_constant_per_s": {"rev-vdW-DF2": [6.0, 7.3, 8.2], "r²SCAN+rVV10": [5.5, 6.9, 7.9], "optB88-vdW": [6.7, 7.9, 8.7], "RPBE": [7.5, 8.6, 9.3], "range": [2.0, 1.7, 1.4], "range_without_RPBE": [1.2, 1.0, 0.8]}}}, "in_rev-vdW-DF2": {"apart": {"Zr(CH3O)(MeCp)2(CH2)*": "C to 1 Si and 1 Zr", "Zr(CH3O)(MeCp)2*": "Zr to 2 Si and 1 Zr; O to 1 Si", "CH2*": "C to 1 Si and 1 Zr"}, "along_the_path": {"before": {"eV_against_the_top_on_the_structures_mesh": -0.67, "parting_Zr1–C2_Å": 2.39, "bonded": "C to 1 Si and 1 Zr"}, "top": {"eV_against_the_top_on_the_structures_mesh": 0.0, "parting_Zr1–C2_Å": 3.07, "bonded": "Zr to 1 Si; C to 1 Si and 1 Zr"}, "after": {"eV_against_the_top_on_the_structures_mesh": -0.32, "parting_Zr1–C2_Å": 4.54, "bonded": "Zr to 1 Si; C to 1 Si and 1 Zr"}}, "at_the_top": {"bonds_to_the_slab_Å": {"Zr1–Si(s)": [3.29], "C2–Si(s)": [1.84], "C2–Zr(s)": [2.44]}, "own_bonds_Å": {"Zr1–C9": 2.62, "C5–C9": 1.49, "Zr1–C10": 2.51, "C9–C10": 1.42, "Zr1–C12": 2.53, "C10–C12": 1.43, "Zr1–C14": 2.58, "C12–C14": 1.41, "Zr1–C16": 2.61, "C9–C16": 1.41, "C14–C16": 1.43, "Zr1–C22": 2.6, "C18–C22": 1.5, "Zr1–C23": 2.54, "C22–C23": 1.43, "Zr1–C25": 2.51, "C23–C25": 1.42, "Zr1–C27": 2.53, "C25–C27": 1.42, "Zr1–C29": 2.58, "C22–C29": 1.42, "C27–C29": 1.42, "Zr1–O35": 1.95, "C31–O35": 1.39}, "bader_charge_e": -0.69, "bader_charges_e": {"Zr1": 2.05, "C2": -1.2, "C5": 0.04, "C9": -0.06, "C10": -0.17, "C12": -0.15, "C14": -0.15, "C16": -0.18, "C18": 0.04, "C22": -0.12, "C23": -0.15, "C25": -0.14, "C27": -0.16, "C29": -0.16, "C31": 0.56, "O35": -1.16}, "work_function_eV": {"clean": 4.93, "with_it": 3.79}, "d_band_centre_of_the_bonded_atoms_when_clean_eV": 1.31, "largest_move_of_a_slab_atom_Å": 0.14, "wavenumbers_cm-1": "50i 37 43 54 59 74 81 91 104 108 114 138 148 152 159 169 192 204 238 256 270 292 302 315 332 336 338 341 454 491 588 592 596 598 610 626 628 630 679 784 788 798 811 819 840 841 862 888 890 926 934 965 967 1000 1012 1017 1029 1031 1046 1058 1074 1115 1122 1135 1211 1222 1224 1242 1265 1344 1347 1363 1369 1379 1384 1402 1404 1406 1412 1423 1433 1438 1442 1450 1483 1487 2823 2883 2905 2921 2938 2938 2985 2988 3016 3019 3075 3080 3111 3117 3120 3122 3128 3143 3154", "structure_Å": "Zr1 0.00 0.00 2.76; C2 2.31 -0.71 0.86; H3 2.99 -1.04 1.64; H4 1.86 0.29 1.01; C5 -1.31 3.32 3.40; H6 -1.07 4.39 3.54; H7 -1.75 3.21 2.40; H8 -2.06 3.05 4.15; C9 -0.07 2.50 3.55; C10 0.26 1.64 4.63; H11 -0.35 1.48 5.52; C12 1.57 1.10 4.40; H13 2.13 0.46 5.08; C14 2.01 1.57 3.15; H15 2.97 1.35 2.68; C16 0.99 2.41 2.62; H17 1.06 3.00 1.70; C18 2.60 -2.29 4.01; H19 3.15 -1.35 4.20; H20 2.79 -2.96 4.87; H21 3.04 -2.76 3.12; C22 1.12 -2.08 3.83; C23 0.21 -1.54 4.77; H24 0.47 -1.12 5.74; C25 -1.11 -1.67 4.26; H26 -2.02 -1.33 4.75; C27 -1.02 -2.30 2.99; H28 -1.85 -2.55 2.33; C29 0.35 -2.55 2.74; H30 0.75 -3.05 1.86; C31 -3.24 0.39 2.72; H32 -3.66 1.04 3.51; H33 -3.53 -0.66 2.92; H34 -3.72 0.69 1.77; O35 -1.86 0.55 2.63; Si(s) -0.92 0.63 -0.35; Zr(s) 3.53 0.26 -1.01; Si(s) 1.67 -1.79 -0.48"}}, "notes": ["Whatever has over nine atoms other than H is in a wider cell than the rest. Each energy is taken against its own cell's clean slab."], "run_times": ["a search for a fragment's poses with the learned potential PET-MAD (125 atoms): 1,884 s on 16 vCPUs (Intel Xeon).", "a search for a step's saddles with the learned potential PET-MAD (125 atoms): 3,129 s on 16 vCPUs (AMD EPYC).", "rev-vdW-DF2 search for a saddle and its ends in our DFT code, with the learned potential PET-MAD choosing the steps, 2 runs (125 atoms): 968 to 3,031 s each on 16 vCPUs (AMD EPYC, Intel Xeon).", "rev-vdW-DF2 relaxation of a slab in our DFT code (90 atoms): 52 s on 16 vCPUs (AMD EPYC).", "rev-vdW-DF2 single point on a slab in our DFT code, with a search for lower electronic states, 3 runs (90 to 125 atoms): 37 to 438 s each on 16 vCPUs (AMD EPYC, Intel Xeon).", "r²SCAN+rVV10 single point on a slab in our DFT code, with a search for lower electronic states, 2 runs (90 to 125 atoms): 193 to 702 s each on 16 vCPUs (Intel Xeon).", "optB88-vdW single point on a slab in our DFT code, with a search for lower electronic states, 2 runs (90 to 125 atoms): 37 to 48 s each on 16 vCPUs (AMD EPYC, Intel Xeon).", "RPBE single point on a slab in our DFT code, with a search for lower electronic states, 2 runs (90 to 125 atoms): 37 to 56 s each on 16 vCPUs (Intel Xeon).", "searches for saddles and their ends with a learned potential, and not DFT (125 atoms): 45 s on one shared H100.", "rev-vdW-DF2 force constants of an adsorbate by finite differences in our DFT code, 6 runs (125 atoms): 617 to 2,133 s each on 16 vCPUs (AMD EPYC, Intel Xeon)."]}